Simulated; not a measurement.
{"material": "amorphous Sr₀.₇Ge₀.₃O₁.₃ on Si", "family": "amorphous insulators on silicon, germanium and other cubic channels", "design": {"channel": "Si", "host": "Sr", "guest": "Ge", "share": 0.3, "nitrogen": 0}, "what": "one cell of amorphous Sr₀.₇Ge₀.₃O₁.₃", "formula": "Sr32Ge14O60", "method": "Quenched from the melt with the learned potential PET-MAD, which also gave the vibrations, and relaxed with its cell in r²SCAN (our DFT code). The gap with vibrations is from one snapshot, so its difference from the gap at rest is noisy. A gap is at Γ. It passes over one filled level for every 20 anions, and up to as many empty ones that are spread over fewer than ten atoms. Our DFT code is version 0.2.0, and VASP is version 6.6.1, in our patched build r10. PET-MAD gives forces in two ways, as the gradient of its energy and by a quicker direct prediction, which needn't agree with it. This cell was quenched with the gradient, and the glasses in the method's own check against measurements with the direct forces. The optical permittivity is from r²SCAN in VASP.", "check_against_measurements": {"summary": "This method failed its check, against internal photoemission from one group on 12 channels and photoemission from seven groups on silicon. Between channels, a change in the insulator's conduction edge over the channel's valence edge was 0.68 eV off (root mean square), where 0.5 was allowed and predicting no change gives 0.70. A change of insulator was 0.69 eV off for electrons, against 0.64, and 0.87 for holes, against 0.92. Without silica, both were about twice as far off as predicting no change. Against internal photoemission, the conduction edges of insulators other than silica lay 0.5 eV too low on silicon, on average, and 0.5 eV too high on germanium. Barriers for holes were 0.7 eV too high on average, and Al₂O₃'s and HfO₂'s on silicon 0.9 to 2.3 eV too high. Nine of the alloy channels weren't compared, SiGe among them. The channel's gap, which the barrier for electrons subtracts, is unchecked, as are the density, the permittivity and the bonds.", "properties": {}}, "caveats": ["By our own rule, a cell is partly crystallised if its cations' strongest Bragg peak is over half a perfect crystal's. Glassy ones have 0.15 to 0.4 of it, and some lie between.", "The hybrid's gaps of these glasses can miss those of real films by about 2 eV either way. Silica's is 9.9 eV against a measured 8.9 (Afanas'ev and Stesmans, 2000)."], "quench_ps": 13.8, "partly_crystallised": false, "density_g_cm3": 4.321, "optical_permittivity_zz": 2.986, "gap_ev": {"r2scan": 2.988, "hse06": 3.982, "dielectric_dependent_pbe0": 5.473, "dielectric_dependent_pbe0_with_vibrations": 5.268}, "cations": {"Ge": {"anions_around": 4.071, "median_bond_angstrom": 1.758}, "Sr": {"anions_around": 6.0, "median_bond_angstrom": 2.566}}, "largest_force_left_ev_angstrom": 0.049, "structure_from_learned_potential": {"lattice_angstrom": [[12.253, 0.0, 0.0], [0.0, 12.253, 0.0], [0.0, 0.0, 12.253]], "sites_fractional": [["Sr", 0.2705, 0.8787, 0.6971], ["Sr", 0.1394, 0.8213, 0.4074], ["Ge", 0.1685, 0.0655, 0.8493], ["Sr", 0.5808, 0.3934, 0.8292], ["O", 0.0151, 0.3666, 0.2687], ["Sr", 0.3906, 0.4607, 0.3645], ["Sr", 0.6004, 0.6693, 0.395], ["Sr", 0.8916, 0.3576, 0.611], ["O", 0.9447, 0.6667, 0.5368], ["O", 0.5209, 0.5534, 0.2539], ["O", 0.8887, 0.8215, 0.7023], ["Sr", 0.4665, 0.8902, 0.2198], ["O", 0.6792, 0.5537, 0.8921], ["Sr", 0.0138, 0.0643, 0.642], ["O", 0.2127, 0.6102, 0.4109], ["O", 0.9082, 0.4635, 0.7789], ["O", 0.7892, 0.3235, 0.0577], ["O", 0.6692, 0.7619, 0.8044], ["O", 0.5925, 0.3659, 0.4116], ["Sr", 0.9524, 0.0773, 0.3546], ["Sr", 0.4179, 0.5963, 0.1074], ["Ge", 0.6755, 0.6913, 0.9273], ["O", 0.1061, 0.9522, 0.7883], ["O", 0.856, 0.9684, 0.2003], ["O", 0.0307, 0.8487, 0.0491], ["Sr", 0.3832, 0.0827, 0.9852], ["Sr", 0.6407, 0.4019, 0.2044], ["Sr", 0.9949, 0.0384, 0.0767], ["O", 0.7405, 0.7945, 0.3042], ["Ge", 0.413, 0.4638, 0.6149], ["Ge", 0.4625, 0.8367, 0.928], ["O", 0.382, 0.8803, 0.0369], ["O", 0.2909, 0.4066, 0.5675], ["O", 0.5354, 0.2285, 0.2094], ["O", 0.1232, 0.7699, 0.6261], ["O", 0.4142, 0.5166, 0.7472], ["Ge", 0.6261, 0.3626, 0.5476], ["O", 0.0974, 0.1814, 0.8041], ["O", 0.4663, 0.5608, 0.5266], ["Sr", 0.9948, 0.8043, 0.8729], ["Ge", 0.3928, 0.3566, 0.9949], ["O", 0.7619, 0.0122, 0.4018], ["O", 0.2939, 0.4581, 0.9847], ["O", 0.8087, 0.2343, 0.2693], ["Ge", 0.8922, 0.3244, 0.1884], ["Ge", 0.396, 0.2058, 0.2158], ["O", 0.4068, 0.274, 0.8788], ["Sr", 0.2492, 0.081, 0.3895], ["O", 0.4642, 0.8901, 0.6366], ["O", 0.5142, 0.4195, 0.0298], ["Ge", 0.7411, 0.9353, 0.2815], ["O", 0.8365, 0.4698, 0.2054], ["O", 0.0881, 0.1573, 0.4874], ["O", 0.3357, 0.2603, 0.0911], ["O", 0.9756, 0.9058, 0.5095], ["Sr", 0.144, 0.3645, 0.1113], ["Sr", 0.4955, 0.0767, 0.7083], ["O", 0.6974, 0.2322, 0.5605], ["Sr", 0.7321, 0.1362, 0.1054], ["O", 0.0671, 0.6296, 0.8509], ["O", 0.5268, 0.9582, 0.8844], ["Sr", 0.9154, 0.2445, 0.9086], ["Sr", 0.2552, 0.2909, 0.7422], ["Sr", 0.6222, 0.1535, 0.3804], ["O", 0.5053, 0.8462, 0.4066], ["Sr", 0.905, 0.7715, 0.1653], ["Ge", 0.4374, 0.9277, 0.5002], ["O", 0.8413, 0.0647, 0.9555], ["Sr", 0.7501, 0.8784, 0.5438], ["O", 0.6456, 0.2082, 0.7904], ["O", 0.3656, 0.0654, 0.2057], ["O", 0.3015, 0.0713, 0.7864], ["Sr", 0.1336, 0.5658, 0.5853], ["O", 0.9799, 0.2331, 0.1067], ["Ge", 0.9833, 0.7904, 0.5973], ["Ge", 0.2033, 0.6297, 0.269], ["O", 0.3811, 0.764, 0.8342], ["Ge", 0.731, 0.1628, 0.6873], ["O", 0.0232, 0.4269, 0.9657], ["Sr", 0.2673, 0.5928, 0.8526], ["O", 0.0176, 0.4404, 0.5062], ["O", 0.2916, 0.7357, 0.2224], ["O", 0.2521, 0.5085, 0.2113], ["Sr", 0.9495, 0.5399, 0.3568], ["O", 0.7115, 0.4493, 0.6185], ["O", 0.0659, 0.6761, 0.2539], ["Sr", 0.8409, 0.5068, 0.0076], ["O", 0.1166, 0.9774, 0.2844], ["O", 0.6283, 0.9967, 0.2176], ["O", 0.3186, 0.2665, 0.3195], ["O", 0.87, 0.1843, 0.7055], ["Sr", 0.1992, 0.8873, 0.1258], ["O", 0.5047, 0.3473, 0.6297], ["O", 0.551, 0.7367, 0.9971], ["Ge", 0.0362, 0.49, 0.8383], ["O", 0.4655, 0.0685, 0.4908], ["O", 0.2925, 0.9156, 0.4925], ["Sr", 0.5203, 0.7022, 0.6779], ["O", 0.1856, 0.0557, 0.9899], ["O", 0.149, 0.4501, 0.7591], ["O", 0.674, 0.7068, 0.5661], ["Sr", 0.1401, 0.3307, 0.4177], ["O", 0.7976, 0.7195, 0.9978], ["Sr", 0.7939, 0.624, 0.6859], ["Sr", 0.73, 0.9478, 0.8514], ["O", 0.6974, 0.0254, 0.6703]]}, "structure_after_r2scan": {"lattice_angstrom": [[12.029, -0.018, 0.126], [-0.018, 12.251, -0.036], [0.126, -0.036, 12.468]], "sites_fractional": [["Sr", 0.2642, 0.8786, 0.7042], ["Sr", 0.1241, 0.8222, 0.4042], ["Ge", 0.1663, 0.0735, 0.8458], ["Sr", 0.582, 0.3885, 0.8462], ["O", 0.996, 0.3444, 0.2716], ["Sr", 0.393, 0.4668, 0.3746], ["Sr", 0.5975, 0.6783, 0.4004], ["Sr", 0.9237, 0.3463, 0.5994], ["O", 0.9629, 0.6698, 0.5477], ["O", 0.5188, 0.5607, 0.2583], ["O", 0.8855, 0.8064, 0.7192], ["Sr", 0.4701, 0.8913, 0.2158], ["O", 0.6782, 0.5473, 0.9088], ["Sr", 0.0251, 0.0731, 0.6348], ["O", 0.2288, 0.6303, 0.4095], ["O", 0.9023, 0.4525, 0.7686], ["O", 0.7776, 0.3223, 0.052], ["O", 0.6676, 0.749, 0.8094], ["O", 0.5821, 0.3637, 0.4088], ["Sr", 0.9549, 0.1169, 0.325], ["Sr", 0.4125, 0.5971, 0.1124], ["Ge", 0.6746, 0.6872, 0.9336], ["O", 0.0972, 0.9592, 0.7935], ["O", 0.8587, 0.9713, 0.1948], ["O", 0.0378, 0.8445, 0.0535], ["Sr", 0.3835, 0.0872, 0.9801], ["Sr", 0.6319, 0.4014, 0.2], ["Sr", 0.9844, 0.0313, 0.0552], ["O", 0.7549, 0.8035, 0.3226], ["Ge", 0.436, 0.4744, 0.6217], ["Ge", 0.4622, 0.8373, 0.9292], ["O", 0.3848, 0.8906, 0.0368], ["O", 0.3257, 0.3955, 0.5738], ["O", 0.5352, 0.2192, 0.1941], ["O", 0.1227, 0.7391, 0.695], ["O", 0.4122, 0.5172, 0.7543], ["Ge", 0.6575, 0.3778, 0.5237], ["O", 0.0994, 0.1891, 0.7953], ["O", 0.4615, 0.5808, 0.5332], ["Sr", 0.0004, 0.791, 0.8816], ["Ge", 0.3812, 0.3593, 0.002], ["O", 0.781, 0.0233, 0.4034], ["O", 0.2797, 0.4592, 0.9882], ["O", 0.7805, 0.2392, 0.2623], ["Ge", 0.8746, 0.32, 0.1821], ["Ge", 0.3931, 0.2021, 0.2118], ["O", 0.405, 0.2785, 0.8869], ["Sr", 0.2471, 0.0827, 0.3955], ["O", 0.4558, 0.8868, 0.6307], ["O", 0.5026, 0.4225, 0.0401], ["Ge", 0.7527, 0.9428, 0.2893], ["O", 0.8346, 0.4674, 0.1982], ["O", 0.0789, 0.1748, 0.4782], ["O", 0.3242, 0.2601, 0.0953], ["O", 0.0063, 0.8964, 0.549], ["Sr", 0.1283, 0.3584, 0.1055], ["Sr", 0.4963, 0.0666, 0.7029], ["O", 0.7122, 0.2421, 0.5512], ["Sr", 0.7192, 0.1299, 0.1017], ["O", 0.0393, 0.6048, 0.8964], ["O", 0.5304, 0.9535, 0.8761], ["Sr", 0.8978, 0.2375, 0.8978], ["Sr", 0.2622, 0.3038, 0.7465], ["Sr", 0.6191, 0.1549, 0.3791], ["O", 0.4837, 0.8424, 0.3994], ["Sr", 0.9058, 0.768, 0.1676], ["Ge", 0.4238, 0.924, 0.4983], ["O", 0.8272, 0.0575, 0.9475], ["Sr", 0.7799, 0.8757, 0.5351], ["O", 0.6406, 0.2094, 0.7741], ["O", 0.359, 0.0625, 0.2028], ["O", 0.3034, 0.0732, 0.7849], ["Sr", 0.1555, 0.5671, 0.5784], ["O", 0.9604, 0.2177, 0.1103], ["Ge", 0.9989, 0.7796, 0.6305], ["Ge", 0.1934, 0.6249, 0.2731], ["O", 0.3765, 0.7665, 0.8397], ["Ge", 0.7316, 0.1646, 0.6735], ["O", 0.0162, 0.3919, 0.9508], ["Sr", 0.2535, 0.5991, 0.8564], ["O", 0.0411, 0.4477, 0.4963], ["O", 0.2738, 0.7246, 0.2024], ["O", 0.2321, 0.4921, 0.2312], ["Sr", 0.9239, 0.5284, 0.3714], ["O", 0.7733, 0.4627, 0.5253], ["O", 0.0505, 0.6642, 0.2712], ["Sr", 0.8474, 0.509, 0.0074], ["O", 0.1146, 0.9801, 0.2923], ["O", 0.6313, 0.9964, 0.2341], ["O", 0.3287, 0.2633, 0.3224], ["O", 0.8713, 0.1813, 0.7011], ["Sr", 0.2021, 0.9007, 0.1315], ["O", 0.5682, 0.4049, 0.6382], ["O", 0.5469, 0.7372, 0.001], ["Ge", 0.0271, 0.4754, 0.8371], ["O", 0.4572, 0.0642, 0.4887], ["O", 0.275, 0.9166, 0.5021], ["Sr", 0.5209, 0.7119, 0.6824], ["O", 0.1819, 0.0669, 0.9844], ["O", 0.1452, 0.4606, 0.753], ["O", 0.6787, 0.7164, 0.5675], ["Sr", 0.1458, 0.3383, 0.39], ["O", 0.7957, 0.7198, 0.0037], ["Sr", 0.797, 0.6161, 0.6745], ["Sr", 0.7383, 0.9371, 0.8294], ["O", 0.6999, 0.0261, 0.6541]]}, "run_times": ["r²SCAN and HSE06 on the channel's crystal in our DFT code (8 atoms): 26 s on 16 vCPUs (Intel Xeon).", "melt and quench of the insulator on the channel with PET-MAD, 10 runs (219 atoms): 464 to 1,565 s each on 16 vCPUs (AMD EPYC, Intel Xeon).", "r²SCAN relaxation of the stack in our DFT code, 10 runs (219 atoms): 166 to 361 s each on 16 vCPUs (AMD EPYC, Intel Xeon).", "melt, quench and vibrations of the glass with PET-MAD, on its energy's gradient, 6 runs (106 atoms): 3,938 to 4,047 s each on 4 vCPUs (AMD EPYC).", "r²SCAN relaxation of the glass in our DFT code, 6 runs (106 atoms): 134 to 615 s each on 16 vCPUs (AMD EPYC, Intel Xeon).", "levels of the glass in our DFT code, once with HSE06 and twice with dielectric-dependent PBE0, 6 runs (106 atoms): 355 to 1,009 s each on 16 vCPUs (AMD EPYC, Intel Xeon)."]}